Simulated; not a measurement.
{"formula": "SrLa2S2F4", "space_group": "I4/mmm", "property": "point defect", "of": {"defect": "F vacancy"}, "method": {"name": "r²SCAN supercell at one k-point, searched from several starting structures in PBEsol, corrected for its size, and set against HSE06's band edges", "program": "VASP 6.6.1, with our DFT code for the band edges and the permittivity, and pydefect 0.10.1 for the correction", "known_error": "Seven anion vacancies' levels were 0.6 eV from measured ones on average; formation energies were 0.5 eV off for Schottky and Frenkel pairs, nearly all in halides, and a like calculation of neutral oxygen vacancies was 0.8 eV off."}, "notes": ["Charges from +1 to −1 were calculated, in a supercell of 81 atoms whose images lie 12.2 Å apart. There, at one mean-value k-point, away from Γ, VASP relaxed five defect structures with PBEsol, and then, with r²SCAN, the best at each charge that the defect held. A relaxation stops, often at its first step in the second functional, once it is predicted to gain under 4 meV more in the first or 8 meV in the second, and that gain is counted. One that runs out of steps may have up to 50 meV left. The size correction (after Kumagai and Oba) uses a static permittivity of 11.3 to 14.9 by axis.", "The remaining notes are on the crystal's structure and ground state.", "The gap in r²SCAN is typically 20 to 30% too narrow, by our tests."], "caution": "Some of these results are doubtful; see the notes after them.", "values": {"host_band_gap_eV": 2.75, "stable_charges": [1, 0], "transition_levels": [{"charges": "+1/0", "above_valence_band_eV": 2.7, "below_conduction_band_eV": 0.04, "kind": "shallow donor"}], "formation_energy_with_fermi_level_at_valence_band_top_eV": {"+1": -1.6, "0": 1.1}, "formation_energy_with_fermi_level_in_mid_gap_eV": -0.23, "growth_for_these_energies": {"favours_the_defect": "most", "chemical_potentials_from_elements_at_0_K_eV": {"F": -5.5}, "in_equilibrium_with": ["solid LaSF from the Materials Project", "solid LaS from the Materials Project"]}, "opposite_growth": {"chemical_potentials_from_elements_at_0_K_eV": {"F": -3.83}, "in_equilibrium_with": ["elemental S", "solid LaSF from the Materials Project", "solid La₂SF₄ from OQMD"], "adds_to_formation_energy_eV": 1.68}}, "structure": {"cell": {"a": 4.062, "c": 19.747}, "sites": [["Sr", "2a", 0, 0, 0], ["La", "4e", 0, 0, 0.345], ["S", "4e", 0, 0, 0.1966], ["F", "8g", 0, 0.5, 0.0726]], "relaxed_in": "r²SCAN", "starting_structure": "a calculated one, made by putting other elements into a structure from the Materials Project or the Crystallography Open Database and relaxing it with the learned potential PET-OMat"}, "ground_state": {"method": "r²SCAN", "program": "our DFT code", "energy_above_hull_meV_per_atom": 1, "magnetic_order": "none"}, "notes_on_the_results": {"notes": ["Aligned by the mean electrostatic potential, HSE06's valence-band top lies 0.33 eV below r²SCAN's, and its conduction-band bottom 0.18 eV above r²SCAN's, whose gap is 2.24 eV with the supercell's settings. Unless it is said below, a deep level stays put while those edges move, so its depth changes by that edge's shift.", "The level (+1/0) is shallow: no deeper state of its electron was found by a search that began in PBEsol, and a hydrogen-like model with a calculated band mass of 0.58 free-electron masses binds it by roughly 0.042 eV.", "At a charge of +1, its 2 nearest Sr (at first 2.49 Å away) move about 0.1 Å outwards, its 2 nearest La (at first 2.60 Å away) move about 0.15 Å outwards, and its 5 nearest F (at first 2.87 Å away) move about 0.2 Å inwards.", "Much of the conduction-band bottom lies on La, whose 4f levels r²SCAN misplaces, so the defect's levels are less sure than usual.", "F₂ is taken as no richer than at 1000 K and 1 bar, and all else is at 0 K. With the Fermi level less than 1.60 eV above the valence-band top its energy is below zero, so it would form until it had pushed the Fermi level back.", "HSE06 often makes so wide a gap too narrow, by a few tenths of an eV or, in the widest, by over 2 eV, so levels may lie further from one edge or both than is given, and one just inside the true gap may be missed. The edges' error also passes into the formation energies of charged states, and of those with a shallow or localised carrier."]}, "run_times": {"this_property": ["Our DFT code, r²SCAN single point (9 atoms, 64 k-points): 6 s on 4 vCPUs (Intel Xeon).", "Our DFT code, HSE06 single point with band energies (9 atoms, 64 k-points, bands at 1 k-point): 9.2 min on 16 vCPUs (Intel Xeon).", "Our DFT code, r²SCAN single point with band energies (9 atoms, 147 k-points, bands at 4 k-points): 8 s on 4 vCPUs (Intel Xeon).", "Our DFT code, r²SCAN DFPT Γ-point phonons, permittivity and Born charges with their ground state (9 atoms, 100 k-points, further k-points of its own for the field's response): 20 s on 16 vCPUs (AMD EPYC).", "pydefect, finite-size charge corrections, 4 runs: 2 to 3 s each on 4 vCPUs, summing to 10 s.", "Its runs, timed or not, include those on the perfect crystal, and any on an element, but not those behind its hull of competing phases."]}}